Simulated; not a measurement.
{"formula": "LiCdBO3", "space_group": "P-6", "property": "Seebeck coefficient against doping and temperature", "of": {"carriers": "electrons"}, "method": {"name": "Boltzmann equation at a constant relaxation time, on r²SCAN's bands with spin–orbit coupling", "program": "The DFT code and BoltzTraP2 26.3.1", "known_error": "In our only tests with gaps over 1 eV in r²SCAN, on three oxides and TiCoSb, whose gaps reach 2.2 eV, it fell short of all 14 measured coefficients, typically by a third."}, "notes": ["BoltzTraP2 interpolated the bands from 65 k-points that symmetry leaves distinct, and misses further points near the edges by about 1 meV.", "Each mass is that of one parabolic band with as many electrons and the same conductivity or Seebeck coefficient.", "The values without an axis are for grains of all orientations side by side.", "While one sign of carrier conducts, the coefficient depends on how the relaxation time changes with energy, and not on its length. The second set of values has scattering in proportion to the density of states, which in doped crystals missed measurements by more, nearly always falling short, and sometimes had the wrong sign.", "The highest power factor is sought among the dopings of 10¹⁷ to 10²¹ per cm³ that give the coefficient the carriers' own sign, and leave the Fermi level within 0.5 eV of the gap.", "Doping only moves the Fermi level in the static crystal's bands, which is crude at 10²¹ per cm³. Phonon drag and polarons are left out, and whether the crystal can be so doped or so heated isn't calculated.", "The remaining notes are on the crystal's structure and ground state.", "The gap in r²SCAN is typically 20 to 30% too narrow, by our tests."], "caution": "Some of these results are doubtful; see the notes after them.", "values": {"net_doping_per_cm3": [1e+18, 1e+19, 1e+20, 1e+21], "seebeck_coefficient_microvolt_per_K": {"300 K": [-402, -212, -68, null], "600 K": [-492, -297, -123, null], "900 K": [-546, -349, -166, null]}, "seebeck_coefficient_with_scattering_by_density_of_states_microvolt_per_K": {"300 K": [-352, -168, -44, null], "600 K": [-444, -250, -86, null], "900 K": [-496, -300, -122, null]}, "seebeck_coefficient_by_axis_microvolt_per_K": {"a": {"300 K": [-402, -211, -67, null], "600 K": [-492, -296, -122, null], "900 K": [-545, -348, -165, null]}, "c": {"300 K": [-403, -212, -68, null], "600 K": [-494, -298, -124, null], "900 K": [-548, -351, -167, null]}}, "conductivity_over_relaxation_time_1e18_per_ohm_m_s": {"300 K": [0.057, 0.57, 5.4, null], "600 K": [0.055, 0.55, 5.3, null], "900 K": [0.054, 0.54, 5.2, null]}, "conductivity_over_relaxation_time_by_axis_1e18_per_ohm_m_s": {"a": {"300 K": [0.051, 0.51, 4.9, null], "600 K": [0.05, 0.49, 4.8, null], "900 K": [0.048, 0.48, 4.7, null]}, "c": {"300 K": [0.068, 0.68, 6.6, null], "600 K": [0.067, 0.66, 6.5, null], "900 K": [0.065, 0.65, 6.4, null]}}, "fermi_level_above_the_conduction_band_bottom_eV": {"300 K": [-0.05, 0.01, 0.15, null], "600 K": [-0.17, -0.04, 0.14, null], "900 K": [-0.3, -0.11, 0.11, null]}, "conductivity_mass_in_electron_masses": {"300 K": [0.5, 0.5, 0.52, null], "600 K": [0.51, 0.51, 0.53, null], "900 K": [0.52, 0.53, 0.54, null]}, "seebeck_mass_in_electron_masses": {"300 K": [0.49, 0.49, 0.5, null], "600 K": [0.5, 0.5, 0.5, null], "900 K": [0.5, 0.5, 0.51, null]}, "highest_power_factor_over_relaxation_time_1e10_W_per_m_K2_s": {"300 K": 2.9, "600 K": 8.1, "900 K": 15}, "doping_at_that_power_factor_per_cm3": {"300 K": 3e+19, "600 K": 9e+19, "900 K": 2e+20}, "seebeck_coefficient_at_that_power_factor_microvolt_per_K": {"300 K": -132, "600 K": -133, "900 K": -132}, "gap_of_these_bands_eV": 2.73}, "structure": {"cell": {"a": 8.312, "c": 3.255}, "sites": [["Li", "3j", 0.3832, 0.0413, 0], ["Cd", "3k", 0.0302, 0.7027, 0.5], ["B", "1a", 0, 0, 0], ["B", "1c", "1/3", "2/3", 0], ["B", "1f", "2/3", "1/3", 0.5], ["O", "3j", 0.1915, 0.1055, 0], ["O", "3j", 0.2276, 0.4755, 0], ["O", "3k", 0.5402, 0.1446, 0.5]], "relaxed_in": "r²SCAN", "starting_structure": "a measured one from the Crystallography Open Database"}, "ground_state": {"method": "r²SCAN", "program": "dft", "energy_above_hull_meV_per_atom": 0, "magnetic_order": "none"}, "notes_on_the_results": {"notes": ["The bands have a gap of 2.73 eV, against a gap of 2.74 eV without spin–orbit coupling.", "Within 0.3 eV of their bottom, the conduction bands have minima at Γ (one valley).", "A null Seebeck coefficient at one doping is where the Fermi level would lie over 0.5 eV beyond the gap, which wasn't calculated."]}, "run_times": {"this_property": ["r²SCAN+SOC single point with band energies, 3 runs (18 atoms, 63 k-points): from 7 s (bands at 12 k-points) to 17 s (bands at 58 k-points) on 16 vCPUs (AMD EPYC), summing to 36 s.", "BoltzTraP2, band interpolation and Boltzmann transport (18 atoms, 18 bands, 65 irreducible k-points): 7 s on 4 vCPUs (Intel Xeon).", "BoltzTraP2, band interpolation and search for valleys (18 atoms, 18 bands, 65 irreducible k-points): 2 s on 4 vCPUs (Intel Xeon).", "Together these used 10 vCPU-minutes."]}}